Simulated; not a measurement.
{"formula": "Cu12GaGe3", "space_group": "P4/mmm", "property": "plasma frequency and Fermi velocity", "method": {"name": "r²SCAN", "program": "The DFT code and BoltzTraP2 26.3.1", "known_error": "In our tests on 28 metals, its plasma frequencies missed the measured ones by 13% in the median and were mostly too high, most of all in the magnets Fe and FeSn, at 1.7 and 2.6 times the measured."}, "notes": ["BoltzTraP2 interpolated the bands from 12654 irreducible k-points. The sums over the Fermi surface are at 300 K, without spin–orbit coupling. The plasma frequency is Drude's, unscreened. All electrons are taken to have one mean free path λ, which isn't calculated. Correlations that make electrons heavier are left out."], "values": {"plasma_frequency_eV": 7.38, "rms_fermi_velocity_1e5_m_per_s": 9.46, "resistivity_times_mean_free_path_1e-16_ohm_m2": 8.83, "lowest_plasma_frequency_eV": 6.47, "highest_plasma_frequency_eV": 7.8, "resistivity_times_mean_free_path_along_best_axis_1e-16_ohm_m2": 7.96, "resistivity_times_mean_free_path_along_worst_axis_1e-16_ohm_m2": 11.3}, "structure": {"cell": {"a": 3.665, "c": 14.671}, "sites": [["Cu", "1a", 0, 0, 0], ["Cu", "1b", 0, 0, 0.5], ["Cu", "2g", 0, 0, 0.2495], ["Cu", "4i", 0, 0.5, 0.1243], ["Cu", "4i", 0, 0.5, 0.3743], ["Ga", "1c", 0.5, 0.5, 0], ["Ge", "1d", 0.5, 0.5, 0.5], ["Ge", "2h", 0.5, 0.5, 0.249]], "relaxed_in": "r²SCAN", "starting_structure": "a calculated one from the Alexandria database"}, "ground_state": {"method": "r²SCAN", "program": "dft", "energy_above_hull_meV_per_atom": 30, "magnetic_order": "none"}, "notes_on_the_results": {"notes": ["The plasma frequency is 7.80 eV in the ab plane and 6.47 along c, with a root mean square of 7.38. On their own k-mesh, these sums have 0.29 states per eV and atom at the Fermi level.", "The resistivity times λ is 7.96 × 10⁻¹⁶ Ω m² in the ab plane and 11.3 along c, with a harmonic mean of 8.83."]}, "run_times": {"this_property": ["r²SCAN single point with band energies, 43 runs (16 atoms, 256 k-points): from 11 s (bands at 56 k-points) to 62 s (bands at 603 k-points) on 16 vCPUs, summing to 22 min.", "BoltzTraP2, band interpolation and Boltzmann transport, 5 runs (16 atoms, 8 bands): from 10 s (56 irreducible k-points) to 33 s (1,710 irreducible k-points) on 4 vCPUs (AMD EPYC), summing to 97 s.", "BoltzTraP2, band interpolation and Boltzmann transport, 2 runs (16 atoms, 8 bands): 2.2 min (4,732 irreducible k-points) and 13 min (12,654 irreducible k-points) on 32 vCPUs (AMD EPYC).", "Together these used 14 vCPU-hours."]}}